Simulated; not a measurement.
{"formula": "Na2PdO3", "space_group": "C2/m", "property": "band gap", "method": {"name": "HSE06, without phonons or spin–orbit coupling, but for the values that name the coupling", "program": "dft", "known_error": "We have no test on such crystals, and in our tests on nine compounds of Pd, Pt or Ir without moments, none an oxide, fluoride or chloride, HSE06 missed the measured gap by 0.3 eV on average, either way."}, "notes": ["If this gap lies between the filled and the empty d levels of Pd, excitations within that shell can absorb light far below it.", "HSE06's band edges were sought on its k-mesh, at points where the ground state's bands lie at or near their edges, and where its own levels pointed to a narrower gap. So a place that symmetry doesn't fix is usually taken from those bands, and is only rough.", "Coordinates of k are in the reciprocal axes of the conventional cell."], "structure": {"cell": {"a": 5.374, "b": 9.307, "c": 5.589, "beta": 108.99}, "sites": [["Na", "2a", 0, 0, 0], ["Na", "2d", 0, 0.5, 0.5], ["Na", "4g", 0, 0.3411, 0], ["Pd", "4h", 0, 0.167, 0.5], ["O", "4i", 0.2089, 0, 0.7098], ["O", "8j", 0.2478, 0.1817, 0.2905]], "relaxed_in": "r²SCAN", "starting_structure": "a calculated one from the Open Quantum Materials Database"}, "values": {"band_gap_eV": 2.75, "gap_type": "indirect", "valence_top_at": "zone-boundary point k = (0, 1, 0)", "conduction_bottom_at": "near k = (0.22, 1, 0.34)", "least_direct_gap_eV": 2.97, "least_direct_gap_at": "near k = (0.11, 0.99, 0.31)", "band_gap_with_spin_orbit_eV": 2.75}, "ground_state": {"method": "r²SCAN", "program": "dft", "energy_above_hull_meV_per_atom": 0, "band_gap_eV": 1.43, "magnetic_order": "none"}, "notes_on_the_results": {"notes": ["Spin–orbit coupling doesn't change the gap in r²SCAN on this structure, and so is taken not to change HSE06's."]}, "run_times": {"this_property": ["HSE06 single point with band energies (12 atoms, 5×5×5 k-mesh, bands at 8 k-points): 30 s on 16 vCPUs (AMD EPYC).", "r²SCAN+SOC single point with band energies (12 atoms, 84 k-points, with a search for the band edges over many further k-points): 13 s on 16 vCPUs (AMD EPYC).", "Together these used 11 vCPU-minutes.", "Of these, the runs added for a study of the band edges with spin–orbit coupling (methods run: r²SCAN+SOC) used 3.5 vCPU-minutes.", "A calculation may also rest on runs that weren't added for it."]}}